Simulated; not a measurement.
{"step": "Ge–H → bare Ge + H in a nearby bond, in a cell of charge +1", "site": "a dangling bond on Ge, backed by three Ge", "place": "0.7 Å into the Ge from interface 1, the upper (001) face of Ge under Al₂O₃", "stack": "Al₂O₃ on Ge(001)", "series": ["H that leaves one passivated site, to end in a nearby bond (at H104, a dangling bond on Ge, backed by three Ge) in a stack of Al₂O₃ on Ge(001), by the charge", "the step X–H → bare X + H in a nearby bond, in a cell of charge +1 (X is the site's own atom), at the dangling bonds in a stack of Al₂O₃ on Ge(001)"], "model": "The clean cell has 242 atoms and is 11.4 × 11.4 Å in the plane. It repeats 17 Å of Ge and 13 Å of amorphous Al₂O₃, with no vacuum. The cell is a periodic stack of 17 Å of Ge(001), at its own r²SCAN lattice in the plane, and 13 Å of amorphous Al₂O₃, of about 3.1 g/cm³. The channel's two faces have 25 Ge–O and 4 Ge–H bonds, and 2 Ge–Ge between their own atoms. The film has just enough oxygen to close every shell. The learned potentials NEP89 and PET-MAD melted the film and cooled it over about 140 ps, with restraints that kept the faces' chosen bonds, the layers and a small dipole, and kept it from crystallising. It was chosen from several such quenches for a clean gap and a weak field in the channel, in r²SCAN. r²SCAN made and undid 12 defects in it, to let it settle, and relaxed its atoms and its period. A real interface has many local structures, and this is only one model. ", "method": "Plane-wave PAW DFT in our DFT code, with waves that fade out about a cutoff of 510 eV and end at 561, the one k-point (¼, ¼, ¼) and 0.01 eV of Gaussian smearing. A model of springs sketched routes for this step, with its possible partners and the sides from which they meet. PET-MAD and another learned potential followed those, and proposed 4 routes. The meta-GGA r²SCAN took a single point at each one's top, and relaxed the ends of each, with all atoms free in a fixed lattice. It ran a climbing-image nudged elastic band of five inner images on 1 of them. The screened hybrid HSE06 then relaxed that route's ends and band again. The values in the double range-separated hybrid HISS are single points on HSE06's structures. A charge's periodic images are removed by this study's own solution of Komsa and Pasquarello's model for layered dielectrics. A band edge is the bulk's in the same functional, lined up by the potential in its layer. Every functional's start, top and end were solved with a search for lower electronic states. This is one step at one site of one model, and another mechanism can be lower. The energies have no vibrations, tunnelling or temperature.", "known_errors": "Against 10 measured activation energies of H₂'s reaction with dangling bonds and of the H's loss, with zero-point terms, HSE06 was 0.35 eV off on average (16% of their size). That missed our marks, but beat predicting no change between like cases. The others' mean misses were: HISS 0.36 eV (17%), r²SCAN 0.39 eV (18%). At the Si and Ge of a channel, its barriers counted from H₂ in the gas were on average 0.33 eV too low (21%), and its energies to free an H atom 0.48 eV too high (18%). Some of the measured barriers count from H₂ dissolved in the oxide, which could move that first error by 0.1 eV (6%) either way. Those are all in Si, SiGe, SiC or SiO₂, and no other material's, passivant's or step's energy was checked. This stack's HSE06 barrier for holes from Ge into amorphous Al₂O₃, as a mean over its interfaces, is 0.90 eV (28%) under one laboratory's measurement. In 162 cases drawn at random, a wider search from another seed found a top over 0.1 eV lower in r²SCAN for 11, by up to 1.05 eV (65% of its barrier). In 124 cases, VASP's r²SCAN barrier on the same structures differed by 0.01 eV on average (0.9%).", "notes": ["In HSE06 and r²SCAN the step between the relaxed ends differs from its name, as Ge93–O189 also forms.", "In HSE06 and r²SCAN the program warned that an end may lie above its minimum, which would make the barrier from it too low.", "In HSE06 the path from the end has to climb at least 0.90 eV out of a well past the top, which is more than its barrier. So no rate is given that way.", "In HSE06 the path passes a well of at least 0.90 eV, so it is more than one step, and only one of its tops was climbed.", "In HSE06 the path dips at least 0.90 eV under its start on that side of the top, so the barrier from that dip is higher.", "In r²SCAN the path from the end has to climb at least 0.84 eV out of a well past the top, which is more than its barrier. So no rate is given that way.", "In r²SCAN the path passes a well of at least 0.84 eV, so it is more than one step, and only one of its tops was climbed.", "In r²SCAN the path dips at least 0.79 eV under its start on that side of the top, so the barrier from that dip is higher.", "In r²SCAN the start has a hole in the stack's own bands, or on atoms further from the site. Its energy then may depend on this thin cell, so no barrier or reaction energy uses it."], "conventions": "The reaction energy is the end's less the start's. Each is this route's own local minimum, with the reactants or the products side by side, and their lowest form can lie well under it. Atoms keep their numbers in the clean stack, but for added ones and the site's own H, which follow those, and z runs across the layers. Each near atom is given in one periodic image, so a bond may cross the cell's edge. An IAO charge is an atom's charge in our DFT code's intrinsic atomic orbitals. This thin cell's gap is wider than the bulk's, so it can hold a carrier on atoms that it would leave in a thick layer.", "bonds_in_HSE06": {"broken": ["Ge87–Ge96", "Ge93–H243", "Al123–O220"], "formed": ["Ge87–H243", "Ge93–O189", "Ge96–H243"]}, "barrier_eV": {"HSE06": 0.34, "HISS": 0.53}, "reverse_barrier_eV": {"HSE06": 0.11, "HISS": 0.13, "r²SCAN": 0.08}, "reaction_energy_eV": {"HSE06": 0.23, "HISS": 0.4}, "eV over the neutral passivated site alone and a hole at the valence edge of Ge": {"start": {"HSE06": 0.5, "HISS": 0.36}, "top": {"HSE06": 0.84, "HISS": 0.89, "r²SCAN": 1.03}, "end": {"HSE06": 0.73, "HISS": 0.76, "r²SCAN": 0.95}}, "agreement_of_the_functionals": {"spread_of_the_barrier": "0.19 eV, or 56% of HSE06's barrier", "all_give_the_reaction_energy_one_sign": true}, "paths": {"HSE06": {"distance_along_it_angstrom": [0.0, 1.26, 2.46, 3.4, 4.51, 5.24, 5.88], "uncorrected_energy_eV": [0.0, -0.25, -0.9, -0.1, 0.35, 0.3, 0.25], "lengths_angstrom": {"Ge87–Ge96": [2.41, 2.4, 2.38, 2.49, 3.14, 3.22, 3.07], "Ge87–H243": [3.06, 2.39, 1.56, 1.55, 1.67, 1.73, 1.75], "Ge93–O189": [2.88, 1.97, 1.9, 1.9, 1.91, 1.9, 1.89], "Ge93–H243": [1.52, 1.58, 2.2, 2.72, 3.55, 4.09, 4.37], "Ge96–H243": [3.75, 3.22, 3.03, 2.22, 1.63, 1.59, 1.61], "Al123–O220": [2.05, 2.5, 2.74, 2.73, 2.75, 2.77, 2.75]}}, "r²SCAN": {"distance_along_it_angstrom": [0.0, 0.91, 1.86, 2.62, 3.63, 4.62, 5.78], "uncorrected_energy_eV": [0.0, 0.05, -0.44, -0.79, 0.24, 0.42, 0.35], "lengths_angstrom": {"Ge87–Ge96": [2.42, 2.41, 2.39, 2.38, 2.63, 3.17, 3.06], "Ge87–H243": [3.04, 2.61, 1.86, 1.56, 1.55, 1.66, 1.72], "Ge93–O189": [2.99, 2.32, 1.92, 1.9, 1.91, 1.91, 1.91], "Ge93–H243": [1.52, 1.54, 1.76, 2.24, 2.92, 3.64, 4.36], "Ge96–H243": [3.85, 3.4, 3.05, 2.95, 2.03, 1.62, 1.62], "Al123–O220": [2.03, 2.24, 2.65, 2.73, 2.73, 2.75, 2.76]}}}, "hydrogen's_vibrations_in_r²SCAN": {"moving_atoms_with_all_others_held": ["H243"], "harmonic_modes_per_cm": {"start": [484, 603, 2158], "top": [442, 701, 1919], "end": [510, 916, 1802]}, "note": "The top's unstable mode needs atoms that are held here, so it isn't among these, and the top's zero-point term keeps a mode too many.", "zero_point_energy_to_add_eV": {"barrier": {"H": -0.011, "D": -0.008}, "reverse_barrier": {"H": -0.01, "D": -0.007}, "reaction_energy": {"H": -0.001, "D": -0.001}}}, "electrons_in_HSE06": {"gap of Ge, eV": 0.67, "start": {"iao_charges": {"H243": -0.01, "Ge93": 0.49, "Ge87": -0.07, "Ge96": 0.94}, "hirshfeld_spins": {"Ge87": 0.39}, "localised orbitals over the valence edge of Ge": [{"eV": 0.17, "spin": "down", "filling": 0.0, "largest_shares": {"Ge87": 0.31, "Ge78": 0.05}}]}, "top": {"iao_charges": {"H243": -0.09, "Ge93": 0.65, "Ge87": 0.0, "Ge96": 1.06}, "hirshfeld_spins": {"Ge93": 0.17, "Ge82": 0.15, "Ge94": 0.07, "O189": 0.06}, "localised orbitals over the valence edge of Ge": [{"eV": 0.14, "spin": "up", "filling": 1.0, "largest_shares": {"Ge93": 0.15, "Ge82": 0.13, "Ge94": 0.07, "O189": 0.05}}]}, "end": {"iao_charges": {"H243": -0.11, "Ge93": 0.66, "Ge87": 0.04, "Ge96": 1.06}, "hirshfeld_spins": {"Ge93": 0.16, "Ge82": 0.14, "Ge87": 0.07, "Ge94": 0.06}, "localised orbitals over the valence edge of Ge": [{"eV": 0.13, "spin": "up", "filling": 1.0, "largest_shares": {"Ge93": 0.14, "Ge82": 0.12, "Ge87": 0.06, "Ge94": 0.06}}]}}, "ends_in_HSE06": {"start": [{"atom": "H243", "bonds_angstrom": {"Ge93": 1.519}}, {"atom": "Ge93", "bonds_angstrom": {"H243": 1.519, "O131": 1.866, "Ge82": 2.407, "Ge94": 2.453}, "bond_angles_degrees": [77.0, 102.9, 114.2, 114.6, 117.5, 122.0]}, {"atom": "Ge87", "bonds_angstrom": {"Ge96": 2.413, "Ge79": 2.423, "Ge78": 2.455}, "bond_angles_degrees": [103.0, 105.8, 114.9]}, {"atom": "Ge96", "bonds_angstrom": {"O107": 1.714, "O98": 1.84, "Ge87": 2.413, "Ge88": 2.513}, "bond_angles_degrees": [100.2, 108.8, 109.6, 110.2, 113.0, 114.8]}], "end": [{"atom": "H243", "bonds_angstrom": {"Ge96": 1.609, "Ge87": 1.755}, "bond_angles_degrees": [131.8]}, {"atom": "Ge93", "bonds_angstrom": {"O189": 1.894, "O131": 1.93, "Ge82": 2.537, "Ge94": 2.552}, "bond_angles_degrees": [74.7, 78.9, 100.0, 104.7, 112.5, 141.2]}, {"atom": "Ge87", "bonds_angstrom": {"H243": 1.755, "Ge79": 2.508, "Ge78": 2.534}, "bond_angles_degrees": [73.9, 81.0, 101.9]}, {"atom": "Ge96", "bonds_angstrom": {"H243": 1.609, "O107": 1.705, "O98": 1.807, "Ge88": 2.434}, "bond_angles_degrees": [92.7, 100.8, 108.8, 109.1, 111.7, 128.7]}]}, "near_atoms_in_HSE06_angstrom": {"start": {"H243": [-1.11, 1.98, 1.52], "Ge96": [1.08, -0.82, 0.33], "Ge87": [-0.18, 0.67, -1.09], "O107": [1.73, 0.04, 1.66], "O98": [0.07, -2.22, 0.97], "O234": [-0.88, -0.31, 2.48], "Ge79": [-1.49, -0.84, -2.45], "Ge78": [1.5, 1.98, -2.33], "Al160": [1.0, -0.11, 3.28], "Ge93": [-1.08, 3.25, 0.68], "Al156": [-0.76, -2.13, 2.82], "Ge95": [-1.06, -3.46, 0.28], "Ge88": [2.77, -2.07, -1.05], "Al169": [-2.57, -0.3, 2.96], "O130": [0.78, -1.9, 3.66], "O189": [-1.52, 3.13, 3.52], "Ge94": [1.15, 4.26, 0.48], "Ge71": [0.01, -2.28, -3.8], "Ge82": [-2.74, 3.49, -1.04], "O194": [0.38, 1.18, 4.33], "Al147": [-1.31, 1.79, 4.51], "O208": [-2.89, 0.92, 4.2], "O105": [1.39, 4.3, 2.3], "O131": [-1.25, 4.83, 1.65], "Al153": [-0.29, 4.3, 3.25], "Al209": [-2.21, -5.28, 2.67], "O220": [-1.08, 2.03, 6.27], "Al123": [-0.59, 0.38, 7.38]}, "top, those over 0.1 Å from the start": {"H243": [0.0, 0.0, 0.0], "Ge96": [1.23, -1.0, 0.38], "Ge87": [-0.57, 1.08, -1.14], "O107": [1.82, -0.04, 1.66], "O98": [0.13, -2.28, 1.02], "Ge93": [-1.2, 3.18, 1.04], "Ge88": [2.77, -2.14, -1.18], "O189": [-1.15, 2.92, 2.93], "Ge82": [-2.79, 3.37, -0.93], "Al147": [-1.23, 1.77, 4.26], "O208": [-2.88, 1.03, 4.08], "O105": [1.47, 4.42, 2.3], "O131": [-1.24, 4.99, 1.66], "Al153": [-0.17, 4.44, 3.15], "O220": [-1.05, 2.39, 5.92], "Al123": [-0.52, 0.22, 7.52]}, "end, those over 0.1 Å from the start": {"H243": [0.62, -0.4, -0.82], "Ge96": [1.37, -1.13, 0.4], "Ge87": [-0.48, 0.97, -0.86], "Ge79": [-1.46, -0.75, -2.4], "Ge78": [1.39, 1.93, -2.27], "Ge93": [-1.12, 3.16, 1.02], "Ge88": [2.9, -2.29, -1.1], "O189": [-1.11, 2.89, 2.9], "Ge82": [-2.72, 3.29, -0.95], "Al147": [-1.21, 1.74, 4.24], "O208": [-2.89, 1.04, 4.08], "O105": [1.48, 4.44, 2.3], "O131": [-1.23, 4.98, 1.66], "Al153": [-0.16, 4.44, 3.15], "O220": [-1.05, 2.38, 5.89], "Al123": [-0.52, 0.21, 7.51]}}, "run_times": ["r²SCAN relaxation in our DFT code (242 atoms): 102 s on 16 vCPUs (AMD EPYC).", "r²SCAN single point with a search for lower states in our DFT code (242 atoms): 150 s on 16 vCPUs (AMD EPYC).", "sketches of the reaction's routes from a model of springs: 4 s on 2 vCPUs (AMD EPYC).", "searches for saddles and their ends with a learned potential, and not DFT (242 atoms): 53 s on one shared H100.", "r²SCAN single point in our DFT code, 4 runs (242 atoms): 88 to 249 s each on 16 vCPUs (AMD EPYC, AMD EPYC 9755).", "r²SCAN relaxation of a reaction's end in our DFT code, 7 runs (242 atoms): 363 to 640 s each on 16 vCPUs (AMD EPYC, Intel Xeon).", "search of the reaction's routes with the learned potential PET-MAD (242 atoms): 547 s on 16 vCPUs (AMD EPYC).", "r²SCAN elastic band in our DFT code (242 atoms): 127 s on one H100.", "r²SCAN relaxation of a reaction's end in our DFT code, 2 runs (242 atoms): 18 to 19 s each on one H100.", "r²SCAN single point with a search for lower states in our DFT code, 3 runs (242 atoms): 16 to 19 s each on one H100.", "HSE06 relaxation in our DFT code (242 atoms): 231 s on 32 vCPUs (AMD EPYC).", "HSE06 single point with a search for lower states in our DFT code, 4 runs (242 atoms): 51 to 61 s each on one H100.", "HSE06 relaxation of a reaction's end in our DFT code, 2 runs (242 atoms): 35 to 37 s each on one H100.", "HSE06 elastic band in our DFT code (242 atoms): 287 s on one H100.", "HISS single point with a search for lower states in our DFT code, 3 runs (242 atoms): 62 to 87 s each on one H100.", "HISS single point with a search for lower states in our DFT code (242 atoms): 83 s on one H200.", "r²SCAN displacements of hydrogen in our DFT code, 3 runs (242 atoms): 604 to 2,381 s each on 16 vCPUs (AMD EPYC, Intel Xeon)."]}